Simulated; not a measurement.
{"material": "amorphous SiO₂/largely crystalline HfO₂ with an oxide layer of 50% Ag and 50% Ba", "family": "dipole layers between amorphous silica and largely crystalline hafnia", "design": {"dopant": "Ag", "codopant": "Ba", "share": 50}, "added_cations_1e14_per_cm2": {"Ag": 3.63, "Ba": 3.63}, "method": "Learned potentials made this structure. NEP89 quenched the two films, and PET-MAD relaxed them, and then, with every mass set to 25 u, melted the middle of the stack at 5000 K, held it at 3200 K for 4.5 ps, cooled it to 1400 K in 9 ps and then to 100 K, and relaxed it. r²SCAN at 500 eV (PAW, Γ point, dipole correction) then relaxed it for up to 12 steps, towards 0.12 eV/Å. Atoms tagged 0 stayed where the potentials put them, and those tagged 2 moved as one body. The undoped stacks' and crystalline oxides' values were calculated beforehand in the DFT code, with the same PAW files. A threshold shift is the vacuum step of a blank, which is the same stack with a layer of HfO₂, less this stack's.", "check_against_measurements": "This method missed its check: for six elements, differences between mean shifts were 0.32 V off, where 0.25 was allowed and predicting no change gives 0.44. That supports a large change's direction, and not its size. The other quantities are unchecked. No measured shift was compared for Ag. No measured shift was compared for Ba.", "limits": "There is no silicon channel, gate metal or fixed charge, and the layer was put at the interface by hand. The potentials have no explicit long-range electrostatics. PET-MAD's energies favour large dipoles more than r²SCAN's do, so it probably exaggerates differences between layers. The slab's free faces can set its gap. The melt's height is fixed by an assumed volume for each oxide, which the added thickness mostly repeats.", "note": "This is one small glass. Its step scatters from glass to glass by 0.6 to 1.2 V, depending on the layer, so only the mean of many is a prediction. A state's shares are as the DFT code divides it among the atoms, and another division would give other shares.", "zero_of_the_shifts": "The blank only adds HfO₂ to HfO₂, which should shift nothing, yet its vacuum step lies 0.26 ± 0.05 V from that of the stack with no layer, for an unknown cause. So the zero of these shifts is unsure by about that much, and those from the blank were mostly more negative than the measured ones.", "threshold_shift_of_all_cells_V": {"mean": -1.157, "standard_error": 0.089, "cells": 121, "mean_from_the_stack_with_no_layer": -0.899}, "r2SCAN": {"vacuum_step_hafnia_less_silica_eV": -0.304, "slab_gap_eV": 3.098, "highest_filled_state_shares": {"O": 0.52, "Si": 0.0, "Hf": 0.03, "Ba": 0.0, "Ag": 0.45}, "lowest_empty_state_shares": {"O": 0.52, "Si": 0.05, "Hf": 0.05, "Ba": 0.07, "Ag": 0.31}, "threshold_shift_V": -0.492, "largest_force_left_eV_per_angstrom": 0.109, "dopants": {"Ag": {"effective_coordination_number": 2.66, "oxygen_bond_angstrom": 2.145, "share_of_its_oxygens_on_Si": 0.17, "share_of_its_oxygens_on_Hf": 0.75}, "Ba": {"effective_coordination_number": 5.29, "oxygen_bond_angstrom": 2.755, "share_of_its_oxygens_on_Si": 0.47, "share_of_its_oxygens_on_Hf": 0.53}}, "Si_O_Si_bridges": 45, "oxygens_on_one_Si": 6, "O_O_bonds": 0}, "structure_from_the_learned_potentials": {"cell_angstrom": [10.5, 10.5, 29.0], "elements": "O Si O O Si O O O Si O O O Si Si O O Si O O Si Si Si O O O O O O O Si Si O O Si O Si Si O Si O O O O O O O Si O O Si O Si O Si O Si O O O Si O O O Si O O Si Si O O O O O O Hf O O Hf O Hf O Hf O O Hf O O O O O O Hf O O Hf Hf O O Hf O Hf O O O O O O Hf Hf Hf O Hf O Hf Hf O Hf O O O O Hf O O O Hf Hf O O Hf O O O Hf O O Hf O O O Hf O O O Ba Ag O O Ba O O O Ba Ba Ag O Ag Ag", "tags": "11101001111001111000000001101101110011010000100011111010011010010000101122212222121121212211212111112211211111222112112211221221122212111222122111111111111111", "positions_angstrom": [[1.016, 9.687, 11.713], [9.919, 9.597, 11.972], [5.902, 6.061, 9.117], [5.727, 4.44, 7.3], [2.145, 8.559, 11.614], [9.86, 3.636, 5.901], [4.069, 10.345, 7.639], [7.456, 7.648, 10.266], [1.978, 1.848, 10.727], [6.946, 3.877, 9.708], [5.995, 7.27, 12.426], [3.89, 1.062, 5.297], [5.192, 7.603, 6.085], [6.115, 0.793, 10.944], [0.607, 5.631, 10.307], [3.165, 5.86, 9.195], [1.635, 6.423, 9.335], [2.062, 2.992, 5.65], [9.553, 6.292, 6.059], [6.739, 4.906, 8.458], [4.602, 10.347, 6.094], [10.162, 10.208, 6.527], [0.714, 2.523, 7.837], [4.682, 3.587, 5.213], [3.867, 2.398, 7.555], [9.532, 0.39, 12.811], [2.444, 1.41, 12.229], [0.279, 1.008, 5.729], [8.838, 2.157, 8.978], [8.429, 8.587, 9.377], [3.622, 2.554, 5.936], [1.927, 7.841, 10.158], [5.023, 1.18, 12.142], [6.069, 8.085, 11.066], [6.201, 0.14, 6.262], [4.479, 6.776, 8.928], [0.572, 7.776, 13.911], [0.518, 1.312, 10.269], [4.22, 1.172, 8.581], [3.059, 1.256, 9.709], [7.399, 4.626, 5.325], [4.439, 8.884, 5.387], [8.222, 4.952, 7.772], [5.248, 6.187, 5.29], [5.579, 1.158, 9.449], [1.017, 6.368, 7.766], [5.783, 4.693, 5.708], [9.318, 7.638, 8.394], [4.536, 8.415, 15.868], [0.386, 4.303, 11.246], [3.49, 9.443, 11.997], [3.659, 0.404, 12.736], [0.31, 4.385, 12.811], [8.778, 4.847, 6.225], [6.342, 9.729, 11.188], [7.301, 9.563, 6.764], [8.658, 9.953, 5.986], [1.698, 3.43, 10.752], [1.89, 7.529, 12.884], [10.303, 7.266, 7.15], [7.386, 1.796, 11.176], [10.142, 0.188, 8.081], [4.367, 7.405, 7.455], [8.13, 2.904, 10.209], [7.586, 9.566, 8.367], [0.325, 8.695, 6.496], [10.347, 1.604, 8.848], [0.586, 2.57, 6.221], [9.312, 3.78, 10.9], [6.732, 8.081, 6.362], [9.248, 9.416, 10.503], [4.733, 7.917, 10.088], [8.75, 9.519, 21.773], [5.25, 6.796, 21.972], [1.751, 8.27, 23.358], [6.455, 4.521, 14.428], [3.492, 1.874, 23.782], [10.497, 0.434, 22.252], [5.244, 4.267, 21.776], [10.497, 5.683, 22.259], [9.537, 9.731, 17.397], [5.253, 8.27, 23.362], [3.26, 5.414, 20.149], [0.843, 8.952, 14.975], [6.998, 0.432, 22.259], [3.143, 8.093, 19.544], [6.996, 1.872, 23.787], [3.855, 2.955, 19.48], [0.0, 9.565, 23.725], [1.748, 6.796, 21.97], [0.565, 8.259, 19.198], [8.728, 3.042, 19.74], [1.747, 1.546, 21.966], [3.666, 0.428, 14.328], [8.744, 3.019, 23.363], [1.98, 3.605, 19.811], [0.155, 6.462, 14.729], [6.409, 3.012, 19.262], [4.211, 7.867, 17.77], [8.095, 8.165, 19.125], [1.745, 3.018, 23.359], [7.004, 9.566, 23.735], [8.604, 1.531, 18.531], [4.764, 1.668, 17.238], [3.5, 7.126, 23.782], [7.0, 5.648, 20.158], [6.896, 0.352, 20.088], [5.165, 1.21, 19.202], [0.704, 5.137, 16.261], [0.572, 8.641, 16.978], [10.497, 1.871, 23.783], [3.498, 5.683, 22.257], [8.749, 6.796, 21.971], [1.724, 6.607, 19.152], [1.878, 9.794, 19.6], [8.747, 1.549, 21.97], [8.93, 6.367, 19.119], [0.052, 0.153, 20.134], [3.502, 9.568, 23.733], [0.002, 7.124, 23.786], [2.004, 9.92, 17.606], [8.806, 10.113, 19.224], [5.256, 9.517, 21.777], [5.248, 1.545, 21.973], [10.184, 6.639, 17.488], [8.751, 8.27, 23.36], [6.998, 5.681, 22.26], [0.056, 5.792, 20.174], [5.069, 6.086, 18.12], [3.498, 0.432, 22.256], [6.988, 4.314, 23.736], [1.754, 9.517, 21.772], [1.581, 4.68, 18.2], [5.244, 3.02, 23.361], [6.498, 0.497, 15.439], [2.306, 7.126, 17.244], [5.276, 4.666, 19.585], [8.739, 4.269, 21.778], [7.002, 7.122, 23.787], [1.745, 4.267, 21.776], [4.799, 10.461, 16.053], [10.49, 4.314, 23.733], [3.493, 4.317, 23.733], [3.499, 0.441, 20.135], [8.321, 5.684, 13.137], [5.77, 2.853, 13.457], [8.663, 4.484, 18.427], [9.993, 3.732, 15.788], [7.494, 2.951, 16.457], [0.178, 2.848, 19.936], [2.365, 4.479, 15.378], [5.055, 9.774, 18.072], [4.357, 6.238, 14.307], [0.735, 2.151, 14.274], [6.095, 8.29, 20.058], [9.807, 8.182, 12.881], [7.94, 0.332, 14.07], [3.58, 3.196, 16.436]]}, "structure_after_r2SCAN": {"cell_angstrom": [10.5, 10.5, 29.0], "elements": "O Si O O Si O O O Si O O O Si Si O O Si O O Si Si Si O O O O O O O Si Si O O Si O Si Si O Si O O O O O O O Si O O Si O Si O Si O Si O O O Si O O O Si O O Si Si O O O O O O Hf O O Hf O Hf O Hf O O Hf O O O O O O Hf O O Hf Hf O O Hf O Hf O O O O O O Hf Hf Hf O Hf O Hf Hf O Hf O O O O Hf O O O Hf Hf O O Hf O O O Hf O O Hf O O O Hf O O O Ba Ag O O Ba O O O Ba Ba Ag O Ag Ag", "tags": "11101001111001111000000001101101110011010000100011111010011010010000101122212222121121212211212111112211211111222112112211221221122212111222122111111111111111", "positions_angstrom": [[1.011, 9.812, 11.551], [9.916, 9.752, 11.837], [5.908, 6.068, 9.112], [5.727, 4.44, 7.3], [2.14, 8.691, 11.48], [9.86, 3.636, 5.901], [4.069, 10.345, 7.639], [7.474, 7.678, 10.276], [1.97, 1.959, 10.667], [6.925, 3.86, 9.682], [5.96, 7.36, 12.411], [3.89, 1.062, 5.297], [5.192, 7.603, 6.085], [6.128, 0.837, 10.898], [0.593, 5.748, 10.303], [3.163, 5.875, 9.215], [1.642, 6.478, 9.317], [2.062, 2.992, 5.65], [9.553, 6.292, 6.059], [6.739, 4.906, 8.458], [4.602, 10.347, 6.094], [10.162, 10.208, 6.527], [0.714, 2.523, 7.837], [4.682, 3.587, 5.213], [3.867, 2.398, 7.555], [9.554, 0.544, 12.683], [2.417, 1.569, 12.174], [0.279, 1.008, 5.729], [8.829, 2.154, 8.929], [8.434, 8.605, 9.366], [3.622, 2.554, 5.936], [1.946, 7.94, 10.034], [4.998, 1.278, 12.028], [6.074, 8.141, 11.046], [6.201, 0.14, 6.262], [4.479, 6.776, 8.928], [0.511, 7.948, 13.704], [0.502, 1.403, 10.275], [4.22, 1.172, 8.581], [3.05, 1.29, 9.692], [7.399, 4.626, 5.325], [4.439, 8.884, 5.387], [8.222, 4.952, 7.772], [5.248, 6.187, 5.29], [5.602, 1.179, 9.394], [1.017, 6.368, 7.766], [5.783, 4.693, 5.708], [9.318, 7.638, 8.394], [4.404, 8.612, 15.657], [0.373, 4.373, 11.166], [3.472, 9.59, 11.853], [3.622, 0.534, 12.618], [0.298, 4.417, 12.724], [8.778, 4.847, 6.225], [6.344, 9.779, 11.151], [7.301, 9.563, 6.764], [8.658, 9.953, 5.986], [1.697, 3.541, 10.609], [1.865, 7.67, 12.744], [10.303, 7.266, 7.15], [7.412, 1.814, 11.133], [10.142, 0.188, 8.081], [4.367, 7.405, 7.455], [8.144, 2.919, 10.162], [7.586, 9.566, 8.367], [0.325, 8.695, 6.496], [10.347, 1.604, 8.848], [0.586, 2.57, 6.221], [9.318, 3.843, 10.786], [6.732, 8.081, 6.362], [9.22, 9.56, 10.391], [4.751, 7.945, 10.054], [8.434, 9.883, 21.46], [4.934, 7.16, 21.66], [1.435, 8.634, 23.045], [6.318, 4.68, 14.237], [3.176, 2.239, 23.469], [10.181, 0.798, 21.939], [4.927, 4.631, 21.463], [10.181, 6.047, 21.946], [9.254, 10.055, 17.07], [4.936, 8.634, 23.05], [2.967, 5.724, 19.847], [0.716, 9.16, 14.727], [6.682, 0.796, 21.946], [2.834, 8.399, 19.281], [6.68, 2.236, 23.474], [3.566, 3.257, 19.125], [-0.316, 9.93, 23.412], [1.432, 7.16, 21.657], [0.262, 8.573, 18.895], [8.426, 3.374, 19.493], [1.431, 1.91, 21.653], [3.62, 0.56, 14.199], [8.428, 3.383, 23.05], [1.697, 3.886, 19.55], [0.052, 6.638, 14.482], [6.127, 3.318, 19.032], [3.918, 8.11, 17.521], [7.792, 8.502, 18.783], [1.428, 3.382, 23.046], [6.687, 9.93, 23.422], [8.352, 1.862, 18.269], [4.705, 1.908, 16.95], [3.184, 7.49, 23.469], [6.668, 6.006, 19.838], [6.617, 0.69, 19.79], [4.894, 1.519, 18.95], [0.496, 5.37, 16.051], [0.276, 8.92, 16.717], [10.18, 2.235, 23.47], [3.182, 6.047, 21.944], [8.433, 7.16, 21.658], [1.414, 6.915, 18.912], [1.588, 10.108, 19.305], [8.431, 1.913, 21.657], [8.601, 6.689, 18.792], [-0.234, 0.484, 19.817], [3.186, 9.932, 23.421], [-0.315, 7.488, 23.474], [1.693, 10.232, 17.322], [8.534, 10.439, 18.91], [4.939, 9.881, 21.464], [4.932, 1.909, 21.66], [9.872, 6.935, 17.168], [8.435, 8.634, 23.047], [6.681, 6.046, 21.948], [-0.291, 6.15, 19.872], [4.759, 6.317, 17.757], [3.181, 0.796, 21.943], [6.672, 4.678, 23.424], [1.438, 9.881, 21.46], [1.265, 4.982, 17.976], [4.928, 3.384, 23.049], [6.497, 0.588, 15.273], [2.013, 7.404, 16.993], [4.979, 4.965, 19.281], [8.422, 4.633, 21.466], [6.686, 7.486, 23.475], [1.428, 4.631, 21.463], [4.776, 10.627, 15.864], [10.174, 4.678, 23.42], [3.177, 4.681, 23.421], [3.172, 0.793, 19.83], [8.291, 5.796, 13.091], [5.665, 3.022, 13.256], [8.338, 4.791, 18.151], [9.76, 4.0, 15.545], [7.287, 3.139, 16.24], [-0.123, 3.185, 19.671], [2.152, 4.633, 15.221], [4.779, 10.018, 17.879], [4.286, 6.346, 14.234], [0.646, 2.297, 14.247], [5.806, 8.635, 19.753], [9.765, 8.316, 12.663], [7.977, 0.448, 13.95], [3.459, 3.381, 16.166]]}, "run_times": ["melt and quench of 2 cells with the learned potential PET-MAD, 64 runs (158 atoms): 1,926 to 5,491 s each on 4 vCPUs (AMD EPYC, Intel Xeon).", "r²SCAN relaxation, 122 runs (158 atoms): 113 to 1,238 s each on 16 vCPUs (AMD EPYC, Intel Xeon).", "HSE06 single point, 3 runs (158 atoms): 436 to 869 s each on 16 vCPUs (AMD EPYC, Intel Xeon)."]}